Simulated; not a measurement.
{"formula": "AlP", "space_group": "F-43m", "property": "vacancy", "of": {"defect": "Al vacancy", "charge": 0}, "method": {"name": "r²SCAN supercell, relaxed in a fixed cell", "program": "dft", "known_error": "In 25 pure metals the vacancy's energy was 0.3 eV from the measured one on average and up to 1.1 eV off, and five vacancies other than O's in compounds with a gap were 0.2 to 1.1 eV too low; no alloy or metallic compound was checked, and of magnetic compounds only two oxides, whose O vacancies were 0.3 and 0.9 eV too high."}, "notes": ["It is in a supercell of 64 atoms that repeats every 11.0 Å.", "In the compound the chemical potential of Al is at most its element's, and wherever it is lower, the vacancy costs less by as much.", "Only the neutral defect was calculated, though in a crystal with a gap a charged one may cost less.", "The remaining notes are on the crystal's structure and ground state.", "The gap in r²SCAN is typically 20 to 30% too narrow, by our tests."], "structure": {"cell": {"a": 5.479}, "sites": [["Al", "4a", 0, 0, 0], ["P", "4c", 0.25, 0.25, 0.25]], "relaxed_in": "r²SCAN", "starting_structure": "a measured one from the Crystallography Open Database"}, "values": {"formation_energy_with_its_atom_put_in_its_element_eV": 5.47, "the_same_with_no_atom_moved_eV": 5.51, "element_as": "fcc Al (space group Fm-3m)", "change_of_net_moment_muB": 3.0}, "ground_state": {"method": "r²SCAN", "program": "dft", "energy_above_hull_meV_per_atom": 0, "magnetic_order": "none"}, "notes_on_the_results": {"notes": ["Relaxing moves the nearest atoms: 4 P by 0.01 Å outwards.", "The crystal's gap in r²SCAN is 1.93 eV, and the vacancy leaves 3.0 empty states in it, about 0.7 eV above the valence band.", "A learned potential (PET-OMat) gave DFT its first guess, and found no other low minimum by pushing the atoms around this vacancy. A further starting structure for DFT had a new bond between two of the vacancy's anions. That gave no clearly lower form."]}, "run_times": {"this_property": ["The learned potential PET-OMat, relaxations of a supercell with a vacancy (63 atoms, 1 defect position): 41 s on 16 vCPUs (AMD EPYC).", "r²SCAN relaxation in a fixed cell, 5 runs (4 k-points): from 11 s (64 atoms, 4 steps) to 26 s (63 atoms, spin-polarised, 4 steps) on 16 vCPUs (AMD EPYC), summing to 97 s.", "r²SCAN single point, 5 runs: from 3 s (2 atoms, 128 k-points) to 33 s (63 atoms, 4 k-points, spin-polarised) on 4 vCPUs (AMD EPYC), summing to 1.7 min.", "r²SCAN single point, 7 runs (63 atoms, spin-polarised): from 13 s (4 k-points) to 29 s (3×3×3 k-mesh) on 16 vCPUs (AMD EPYC), summing to 2.1 min.", "Together these used 78 vCPU-minutes.", "Its runs, timed or not, include those on the perfect crystal, but not any shared ones behind its element's energy."]}}